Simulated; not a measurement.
{"formula": "GdTa3O9", "space_group": "P-1", "property": "orbital make-up of the electronic states", "method": {"name": "r²SCAN, with Löwdin's projections of the states", "program": "our DFT code", "known_error": "In our tests on 61 crystals, our DFT code and VASP agreed within 0.05 eV on a centre and 1 point on a share nine times in ten, but another choice of orbitals often changes a share by 10 to 60% of itself, and typically moves a centre by 0.1 eV, or by 0.3 for an early metal's d and 0.7 for a metal's p."}, "notes": ["Our DFT code projects the states on free atoms' orbitals, made orthogonal by Löwdin's method, and our own script averages over energy, so counts and shares are approximate.", "A shell's centre is the mean energy of the middle 80% of its filled states, over all its element's atoms, and its marks are the means around their 10% and 90% points. Its count includes its share of the bonds, so a formally empty shell has one too.", "What a shell has below the lowest energy that is counted, as in the 2s bands of N, O and F, is left out, so its count can be short.", "r²SCAN puts Gd's filled 4f states about 3 eV too high, and its empty ones too low.", "Energies are from the valence-band top, and states are counted down to −12 eV. A shell may have gaps between its marks, so its centre is a mean and needn't be a level. Weight in a distant band can pull a mark far out, and the centre too.", "The shares of the highest filled and the lowest empty state are means over any states that are degenerate with them. Those within 0.3 eV can differ, since a flatter band nearby can outweigh that state.", "The rest of the states lies in shells that aren't named, such as most elements' outer s, or in no orbital, as between the atoms. Most metals' empty p shells aren't projected on, so their neighbours' counts and shares take in part of that weight.", "The d shell of Gd is wide enough to take in part of the neighbours' states, so its weight in the filled states can be too high.", "These states are calculated without spin–orbit coupling, which would split Gd 4f and Ta 5d.", "The remaining notes are on the crystal's structure and ground state.", "In a wide-gap oxide of Ti, V, Nb, Ta, Mo or W, the gap in r²SCAN is typically 0 to 15% below the measured edge of absorption, by our tests.", "r²SCAN can choose the wrong magnetic order, or give one to a crystal that really has none."], "caution": "The crystal's structure or ground state is in some doubt; see the notes after the results.", "values": {"filled_shells": {"Gd 5d": {"electrons_per_atom": 1.1, "centre_eV": -2.77, "lower_mark_eV": -4.8, "upper_mark_eV": -0.8}, "Gd 4f": {"electrons_per_atom": 7.1, "centre_eV": -2.58, "lower_mark_eV": -2.9, "upper_mark_eV": -2.1}, "Ta 5d": {"electrons_per_atom": 2.3, "centre_eV": -3.77, "lower_mark_eV": -5.3, "upper_mark_eV": -1.8}, "O 2p": {"electrons_per_atom": 4.9, "centre_eV": -2.32, "lower_mark_eV": -4.8, "upper_mark_eV": -0.5}}, "shares_within_0.3_eV_of_the_valence_band_top_percent": {"O 2p": 96, "Ta 5d": 1, "Gd 5d": 1, "Gd 4f": 1, "the rest": 1}, "shares_within_0.3_eV_of_the_conduction_band_bottom_percent": {"Ta 5d": 90, "O 2p": 6, "Gd 4f": 2, "Gd 5d": 1, "the rest": 1}, "shares_of_the_highest_filled_state_percent": {"O 2p": 97, "Gd 5d": 1, "Ta 5d": 1, "the rest": 1}, "shares_of_the_lowest_empty_state_percent": {"Ta 5d": 94, "O 2p": 3, "Gd 5d": 2, "the rest": 1}}, "structure": {"cell": {"a": 5.456, "b": 9.475, "c": 13.514, "alpha": 89.17, "beta": 90.29, "gamma": 89.99}, "sites": [["Gd", "2i", 0.2519, 0.0828, 0.4196], ["Gd", "2i", 0.2545, 0.4196, 0.0784], ["Ta", "2i", 0.2478, 0.4197, 0.3312], ["Ta", "2i", 0.245, 0.0796, 0.1698], ["Ta", "2i", 0.2529, 0.0899, 0.6701], ["Ta", "2i", 0.2554, 0.731, 0.4993], ["Ta", "2i", 0.2564, 0.7684, -0.0001], ["Ta", "2i", 0.249, 0.4111, 0.829], ["O", "2i", 0.0224, 0.6269, 0.0701], ["O", "2i", 0.0229, 0.876, 0.4309], ["O", "2i", 0.0354, 0.2067, 0.0886], ["O", "2i", -0.0204, 0.0311, 0.2647], ["O", "2i", 0.0373, 0.2978, 0.4152], ["O", "2i", -0.0124, 0.4633, 0.2315], ["O", "2i", 0.3252, 0.9254, 0.5732], ["O", "2i", 0.1853, 0.5868, 0.4087], ["O", "2i", 0.1868, 0.9176, 0.0858], ["O", "2i", 0.1925, 0.2537, 0.7471], ["O", "2i", 0.3227, 0.5712, 0.931], ["O", "2i", 0.3024, 0.243, 0.257], ["O", "2i", 0.5288, 0.1441, 0.0928], ["O", "2i", 0.4577, 0.5167, 0.2312], ["O", "2i", 0.4517, -0.0278, 0.2661], ["O", "2i", 0.5351, 0.3661, 0.4104], ["O", "2i", 0.4584, 0.3042, 0.9269], ["O", "2i", 0.5436, 0.8056, 0.4302]], "relaxed_in": "r²SCAN", "starting_structure": "a calculated one from the Materials Project"}, "ground_state": {"method": "r²SCAN", "program": "our DFT code", "energy_above_hull_meV_per_atom": 25, "magnetic_order": "antiferromagnetic", "kind_of_order_is_decided_in_this_method": false}, "notes_on_the_results": {"notes": ["The remaining notes are on the crystal's structure and ground state.", "The crystal's relaxation moved far from the starting structure.", "The crystal lies 25 meV per atom above another structure of this formula, one from the Materials Project in space group P2_1/m.", "The magnetic order is undecided, since the lowest states are too close to rank with confidence."]}, "run_times": {"this_property": ["Our DFT code, r²SCAN single point with density of states (52 atoms, 45 k-points, 240-point k-mesh for the density of states, spin-polarised): 20 min on 16 vCPUs (AMD EPYC)."]}}